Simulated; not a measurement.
{"formula": "Rb2CdZn2Se4", "space_group": "C2/m", "property": "spin–orbit splittings at the band edges", "method": {"name": "r²SCAN with spin–orbit coupling", "program": "dft", "known_error": "In our tests on 11 semiconductors with no atom heavier than tellurium, r²SCAN's split-off energies were typically 5% under the measured ones (in Carrier and Wei, arXiv:cond-mat/0403409), while its gaps are usually too narrow, and its spin splittings have had only one test against measurement (Sakano et al., arXiv:1205.3005)."}, "notes": ["The bands, and so the gap, were made self-consistent with spin–orbit coupling, with no atom moved.", "The crystal has an inversion, which with time reversal keeps every level twofold, so no band's spins are split.", "The remaining notes are on the crystal's structure and ground state.", "The gap in r²SCAN+rVV10 is typically 20 to 30% too narrow, by our tests."], "structure": {"cell": {"a": 16.076, "b": 4.034, "c": 7.827, "beta": 108.55}, "sites": [["Rb", "4i", 0.1253, 0, 0.5368], ["Cd", "2a", 0, 0, 0], ["Zn", "4i", 0.3275, 0, 0.018], ["Se", "4i", 0.211, 0, 0.1786], ["Se", "4i", 0.4759, 0, 0.2218]], "relaxed_in": "r²SCAN+rVV10", "starting_structure": "a calculated one from the Alexandria database"}, "values": {"r²SCAN_gap_without_the_coupling_eV": 1.99, "r²SCAN_gap_with_the_coupling_eV": 1.99, "valence_top_at": "Γ", "conduction_bottom_at": "Γ", "valence_spin_splitting_meV": 0, "valence_spin_splitting_coefficient_α_eV_Å": 0, "conduction_spin_splitting_meV": 0, "conduction_spin_splitting_coefficient_α_eV_Å": 0}, "ground_state": {"method": "r²SCAN+rVV10", "program": "dft", "energy_above_hull_meV_per_atom": 18, "magnetic_order": "none"}, "notes_on_the_results": {"notes": ["Without the coupling, neither edge is a threefold level that lies clear of the other bands, so no split-off energy is given."]}, "run_times": {"this_property": ["r²SCAN single point, 2 runs (9 atoms): 9 s (36 k-points) and 16 s (160 k-points) on 4 vCPUs (Intel Xeon).", "r²SCAN single point with band energies, 2 runs (9 atoms, 36 k-points): 7 s (bands at 5 k-points) and 27 s (bands at 88 k-points) on 4 vCPUs (Intel Xeon).", "r²SCAN+SOC single point with band energies (9 atoms, 36 k-points, with a search for the band edges over many further k-points): 8 s on 16 vCPUs (Intel Xeon).", "Together these used 6.1 vCPU-minutes."]}}